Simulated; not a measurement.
{"formula": "SrCaAs2", "space_group": "P-62m", "property": "electric field gradients and quadrupole couplings", "method": {"name": "r²SCAN+rVV10", "program": "dft", "known_error": "In our tests on 74 crystals, 83 quadrupole couplings of various elements lay typically 10% from the measured ones, and within 25% four times in five, though small ones can be far off."}, "notes": ["The gradients are for atoms at rest. Vzz is the tensor's principal value of largest size. A coupling is the size of eQVzz/h, for the isotope's tabulated quadrupole moment Q (Stone, IAEA, INDC(NDS)-0833, 2021). A site's number counts its element's sites in the structure's order."], "caution": "Some of these results are doubtful; see the notes after them.", "values": {"sites": {"Sr": {"Vzz_1e21_V_per_m2": -1.33, "asymmetry": 0.08, "isotope": "87Sr", "quadrupole_coupling_size_MHz": 9.83, "highest_NQR_line_MHz": 1.64}, "Ca": {"Vzz_1e21_V_per_m2": -0.94, "asymmetry": 0.12, "isotope": "43Ca", "quadrupole_coupling_size_MHz": 0.928, "highest_NQR_line_MHz": 0.199}, "As1": {"Vzz_1e21_V_per_m2": 28.6, "asymmetry": 0.0, "Vzz_axis": "along c (towards a neighbouring As)", "isotope": "75As", "quadrupole_coupling_size_MHz": 215, "highest_NQR_line_MHz": 107}, "As2": {"Vzz_1e21_V_per_m2": 35.2, "asymmetry": 0.0, "Vzz_axis": "along c (towards a neighbouring As)", "isotope": "75As", "quadrupole_coupling_size_MHz": 264, "highest_NQR_line_MHz": 132}}}, "structure": {"cell": {"a": 8.085, "c": 6.009}, "sites": [["Sr", "3f", 0.3139, 0, 0], ["Ca", "3g", 0.6505, 0, 0.5], ["As", "2e", 0, 0, 0.2965], ["As", "4h", "1/3", "2/3", 0.2203]], "relaxed_in": "r²SCAN+rVV10", "starting_structure": "a calculated one from the Open Quantum Materials Database"}, "ground_state": {"method": "r²SCAN+rVV10", "program": "dft", "energy_above_hull_meV_per_atom": 40, "magnetic_order": "none"}, "notes_on_the_results": {"notes": ["By Löwdin's projections, As1's p orbital along the axis of Vzz holds 0.97 electrons, and the two across it 1.48 each on average; As2's p orbital along the axis of Vzz holds 0.93 electrons, and the two across it 1.49 each on average. These counts move charge from anions to cations, so they compare only between sites with like neighbours, and to about 0.03 electron. In our tests such counts followed large changes of a gradient, but not always those of about 10%.", "At Sr and Ca, a coarser mesh of k-points may change the gradient by up to a quarter, or by 0.04 × 10²¹ V/m² where it is small.", "The remaining notes are on the crystal's structure and ground state.", "The crystal lies 40 meV per atom above another structure of this formula, one from our own calculations in space group P6_3/mmc.", "The ground state's bands, in r²SCAN+rVV10, touch or overlap only slightly, and that functional can close a real gap."]}, "run_times": {"this_property": ["r²SCAN+rVV10 single point with electric field gradients (12 atoms, 704 k-points): 28 s on 16 vCPUs (AMD EPYC).", "r²SCAN+rVV10 single point with electric field gradients (12 atoms, 288 k-points): 36 s on 4 vCPUs (AMD EPYC).", "r²SCAN+rVV10 single point (12 atoms, 288 k-points): 56 s on 4 vCPUs (AMD EPYC).", "Together these used 14 vCPU-minutes."]}}